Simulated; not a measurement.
{"formula": "BaSi4O9", "space_group": "P321", "property": "point defect", "of": {"defect": "N on O's site", "site": ["O", "6g", 0.1114, 0.7863, 0.33]}, "method": {"name": "HSE06 supercell at one k-point, with the atoms held where r²SCAN left them after a search in PBEsol, and corrected for its size", "program": "VASP 6.6.1, with our DFT code for the band gap and the permittivities, and pydefect 0.10.1 for the correction"}, "notes": ["Only the nearest neighbours are listed, so longer bonds may be left out.", "The remaining notes are on the crystal's structure and ground state.", "The measured crystal that matches it was made under high pressure, and may be only metastable at normal pressure.", "A real form can lie above another if it is made at high pressure or temperature. DFT can also misrank two forms, as r²SCAN puts rutile above anatase, and hcp Co above bcc.", "The gap in r²SCAN is typically 20 to 30% too narrow, by our tests."], "caution": "Some of these results are doubtful; see the notes after them.", "values": {"host_band_gap_eV": 6.45, "stable_charges": [2, 1, 0, -1], "transition_levels": [{"charges": "+2/+1", "above_valence_band_eV": 1.15, "below_conduction_band_eV": 5.3}, {"charges": "+1/0", "above_valence_band_eV": 1.25, "below_conduction_band_eV": 5.2}, {"charges": "0/-1", "above_valence_band_eV": 2.44, "below_conduction_band_eV": 4.01}]}, "structure": {"cell": {"a": 11.266, "c": 4.487}, "sites": [["Ba", "3e", 0.3343, 0, 0], ["Si", "1a", 0, 0, 0], ["Si", "2d", "1/3", "2/3", 0.9032], ["Si", "3f", 0.8188, 0, 0.5], ["Si", "6g", 0.1477, 0.6649, 0.4125], ["O", "3f", 0.5289, 0, 0.5], ["O", "6g", 0.0713, 0.1491, 0.7657], ["O", "6g", 0.1114, 0.7863, 0.33], ["O", "6g", 0.186, 0.6018, 0.1308], ["O", "6g", 0.2586, 0.7406, 0.6759]], "relaxed_in": "r²SCAN", "starting_structure": "a measured one from the Crystallography Open Database"}, "ground_state": {"method": "r²SCAN", "program": "our DFT code", "energy_above_hull_meV_per_atom": 30, "magnetic_order": "none"}, "notes_on_the_results": {"notes": ["Charges from +3 to −1 were calculated, in a supercell of 126 atoms whose images lie 11.3 Å apart. There, at one mean-value k-point, away from Γ, VASP relaxed 18 defect structures with PBEsol, and then, with r²SCAN, the best at each charge that the defect held. A relaxation stops, often at its first step in the second functional, once it is predicted to gain under 4 meV more in the first or 8 meV in the second, and that gain is counted. One that runs out of steps may have up to 50 meV left. The size correction (after Kumagai and Oba) uses a static permittivity of 8.3 to 9.2 by axis. Of three sites it is on the one that is lowest at a charge of −1, by 0.33 and 0.74 eV in PBEsol. Its other charges were started only there, and on another site its levels may differ. Of the five sites that O has, only three were calculated.", "VASP then ran HSE06 on five of the defect's structures and on the perfect cell, with the atoms held. Those are the states that were stable in r²SCAN or might become so, and the hybrid hasn't tested any other charge. The valence-band top is the perfect cell's highest level, moved by r²SCAN's step from its k-point to the true top, and the gap of 6.5 eV is HSE06's by our DFT code.", "As the Fermi level rises through the gap, the defect's charge goes from +2 to +1, then 0, then −1. (+2/+1) lies 1.15 eV above the valence-band top and 5.30 eV below the conduction-band bottom. (+1/0) lies 1.25 eV above the valence-band top and 5.20 eV below the conduction-band bottom. (0/−1) lies 2.44 eV above the valence-band top and 4.01 eV below the conduction-band bottom.", "Counting from the valence-band top, the study from r²SCAN's energies, in the same gap, has (+2/0) at 1.14 eV; (0/−1) at 2.54 eV.", "At a charge of −1, it has 2 Si at 1.65 Å, where O had 2 Si at 1.66 Å. At a charge of 0, with one unpaired electron and 79% of the atoms' spin on one N, it has 2 Si at 1.73 Å, where O had 2 Si at 1.66 Å. At a charge of +1, it has 1 O at 1.61 Å and 2 Si at 1.76 Å, where O had 2 Si at 1.66 Å, and lies 0.3 Å off the site, and one O atom has moved 0.7 Å towards the defect's site. At a charge of +2, with one unpaired electron and 91% of the atoms' spin on one N and one O, it has 1 O at 1.40 Å and 1 Si at 1.84 Å, where O had 2 Si at 1.66 Å (of which 1 Si is now 1.88 Å away), and lies 0.4 Å off the site, and one O atom has moved 0.8 Å towards the defect's site.", "At a charge of +3, HSE06 leaves a force of 1.0 eV/Å, net of any in the perfect cell, on an atom of a localised state that misses being stable by 0.06 eV, so that state might gain up to some tenths of an eV by relaxing.", "The charge +1 is stable by only 0.05 eV, which is within this method's error, so it may not be stable at all. HSE06 often makes so wide a gap too narrow, by a few tenths of an eV or, in the widest, by over 2 eV, so levels may lie further from one edge or both than is given, and one just inside the true gap may be missed.", "The remaining notes are on the crystal's structure and ground state.", "The crystal's relaxation began in space group P3 with 42 atoms in the primitive cell, and ended within 0.03 Å of the higher symmetry of space group P321.", "Another structure of this formula, one from the Materials Project in space group P-6c2, lies 21 meV per atom below the crystal."], "on_the_method": {"known_error": "Only two deep acceptors' levels were checked, which were 0.06 and 0.13 eV deeper than measured."}}, "run_times": {"this_property": ["Our DFT code, r²SCAN single point (42 atoms, 20 k-points): 67 s on 4 vCPUs (AMD EPYC 7R43).", "Our DFT code, HSE06 single point with band energies (42 atoms, 20 k-points, bands at 1 k-point): 3.0 min on 16 vCPUs (AMD EPYC).", "Our DFT code, r²SCAN single point with band energies (42 atoms, 45 k-points, bands at 4 k-points): 14 s on 16 vCPUs (AMD EPYC).", "Our DFT code, r²SCAN DFPT Γ-point phonons, permittivity and Born charges with their ground state (42 atoms, 20 k-points, further k-points of its own for the field's response): 2.5 min on 16 vCPUs (AMD EPYC).", "pydefect, finite-size charge corrections, 23 runs: 2 to 5 s each on 4 vCPUs, summing to 69 s.", "Its runs, timed or not, include those on the perfect crystal, and the semilocal search for the defect's structures."]}}